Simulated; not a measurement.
{"series": "Monolayers with S on the site of an anion beside a vacancy on the site of an anion in the same plane of atoms", "what_changes": "the host", "about": "These values are gathered from the members' own records, and the series may have further members that aren't given here. A pair of members is compared in the methods that have both. The methods disagree on it if two put it in opposite orders, each by more than any stated margin, and it's otherwise too close to tell if one is within that margin. Signs are counted likewise. A percentage is null where the mean size is within the margin. Agreement between methods doesn't show that they're right.", "quantities": [{"quantity": "the neutral defect's formation energy, with every element from its own phase, in eV", "methods_and_checks": ["Plane-wave DFT, of single defects or pairs in free-standing monolayers, in cells of 72 to 252 sites at Γ, with no spin–orbit coupling. Each charge's lowest shape and spin was searched for, and charged cells are corrected to a lone defect. HSE06, r²SCAN+rVV10 and rev-vdW-DF2 are relaxed on their own lattices. The screened hybrid, whose exact exchange follows the sheet's screening, is a single point on HSE06's structure. X_Y is X on a site of Y, v a vacancy, ad an adatom and i an interstitial. The levels missed their lab check, by about 15% of the gap against 12 that were measured on substrates, and ordered those no better than chance. HSE06's type of doping was right in 24 of 26 cases. No formation energy was checked against a measurement."], "members": [{"member": "S_Se–v_Se in WSe₂", "HSE06": 2.53, "r²SCAN+rVV10": 2.45, "rev-vdW-DF2": 2.19}, {"member": "S_Se–v_Se in MoSe₂", "HSE06": 2.57, "r²SCAN+rVV10": 2.51, "rev-vdW-DF2": 2.25}, {"member": "S_Te–v_Te in MoTe₂", "HSE06": 1.81, "r²SCAN+rVV10": 1.66, "rev-vdW-DF2": 1.44}, {"member": "S_Se–v_Se in InSe", "HSE06": 2.54, "r²SCAN+rVV10": 2.37, "rev-vdW-DF2": 1.94}, {"member": "S_Se–v_Se in PtSe₂", "note": "The defect overlaps its images, so this value depends on the cell's size. In r²SCAN+rVV10 it moves by +0.15 eV from Γ to the zone's boundary.", "HSE06": 2.2, "r²SCAN+rVV10": 2.09, "rev-vdW-DF2": 1.81}], "agreement": {"margin": 0.1, "all methods": {"on_each_member's_sign": {"agree": 5, "disagree": 0}, "on_each_pair's_order": {"agree": 7, "disagree": 0, "too_close_to_tell": 3}}, "r²SCAN+rVV10 against HSE06": {"on_each_member's_sign": {"agree": 5, "disagree": 0}, "on_each_pair's_order": {"agree": 7, "disagree": 0, "too_close_to_tell": 3}, "mean_difference": -0.114, "mean_absolute_difference_as_percent_of_the_mean_size": 4.9, "mean_absolute_difference_in_changes_between_members_as_percent_of_their_mean_size": 15.6}, "rev-vdW-DF2 against HSE06": {"on_each_member's_sign": {"agree": 5, "disagree": 0}, "on_each_pair's_order": {"agree": 7, "disagree": 0, "too_close_to_tell": 3}, "mean_difference": -0.404, "mean_absolute_difference_as_percent_of_the_mean_size": 17.3, "mean_absolute_difference_in_changes_between_members_as_percent_of_their_mean_size": 32.8}}}, {"quantity": "the (+1/0) level, in eV above the middle of each method's own gap", "methods_and_checks": ["Plane-wave DFT, of single defects or pairs in free-standing monolayers, in cells of 72 to 252 sites at Γ, with no spin–orbit coupling. Each charge's lowest shape and spin was searched for, and charged cells are corrected to a lone defect. HSE06, r²SCAN+rVV10 and rev-vdW-DF2 are relaxed on their own lattices. The screened hybrid, whose exact exchange follows the sheet's screening, is a single point on HSE06's structure. X_Y is X on a site of Y, v a vacancy, ad an adatom and i an interstitial. The levels missed their lab check, by about 15% of the gap against 12 that were measured on substrates, and ordered those no better than chance. HSE06's type of doping was right in 24 of 26 cases. No formation energy was checked against a measurement."], "members": [{"member": "S_Se–v_Se in WSe₂", "note": "No such level was found in or near the gap."}, {"member": "S_Se–v_Se in MoSe₂", "note": "HSE06's gap is 1.98 eV.", "HSE06": -1.21, "screened hybrid": -1.2, "r²SCAN+rVV10": -1.14}, {"member": "S_Te–v_Te in MoTe₂", "note": "HSE06's gap is 1.57 eV.", "HSE06": -0.95, "screened hybrid": -0.95, "r²SCAN+rVV10": -0.91}, {"member": "S_Se–v_Se in InSe", "note": "HSE06's gap is 2.27 eV.", "HSE06": -0.75, "screened hybrid": -0.76, "r²SCAN+rVV10": -0.92, "rev-vdW-DF2": -0.71}, {"member": "S_Se–v_Se in PtSe₂", "note": "HSE06's gap is 1.98 eV.", "HSE06": -0.66, "screened hybrid": -0.66, "r²SCAN+rVV10": -0.72, "rev-vdW-DF2": -0.67}], "agreement": {"margin": 0.1, "all methods": {"on_each_member's_sign": {"agree": 4, "disagree": 0}, "on_each_pair's_order": {"agree": 4, "disagree": 0, "too_close_to_tell": 2}}, "screened hybrid against HSE06": {"on_each_member's_sign": {"agree": 4, "disagree": 0}, "on_each_pair's_order": {"agree": 5, "disagree": 0, "too_close_to_tell": 1}, "mean_difference": 0.0, "mean_absolute_difference_as_percent_of_the_mean_size": 0.6, "mean_absolute_difference_in_changes_between_members_as_percent_of_their_mean_size": 3.2}, "r²SCAN+rVV10 against HSE06": {"on_each_member's_sign": {"agree": 4, "disagree": 0}, "on_each_pair's_order": {"agree": 4, "disagree": 0, "too_close_to_tell": 2}, "mean_difference": -0.03, "mean_absolute_difference_as_percent_of_the_mean_size": 9.5, "mean_absolute_difference_in_changes_between_members_as_percent_of_their_mean_size": 44.3}, "rev-vdW-DF2 against HSE06": {"on_each_member's_sign": {"agree": 2, "disagree": 0}, "on_each_pair's_order": {"agree": 0, "disagree": 0, "too_close_to_tell": 1}, "mean_difference": 0.015, "mean_absolute_difference_as_percent_of_the_mean_size": 3.5, "mean_absolute_difference_in_changes_between_members_as_percent_of_their_mean_size": null}}}, {"quantity": "the (0/-1) level, in eV above the middle of each method's own gap", "methods_and_checks": ["Plane-wave DFT, of single defects or pairs in free-standing monolayers, in cells of 72 to 252 sites at Γ, with no spin–orbit coupling. Each charge's lowest shape and spin was searched for, and charged cells are corrected to a lone defect. HSE06, r²SCAN+rVV10 and rev-vdW-DF2 are relaxed on their own lattices. The screened hybrid, whose exact exchange follows the sheet's screening, is a single point on HSE06's structure. X_Y is X on a site of Y, v a vacancy, ad an adatom and i an interstitial. The levels missed their lab check, by about 15% of the gap against 12 that were measured on substrates, and ordered those no better than chance. HSE06's type of doping was right in 24 of 26 cases. No formation energy was checked against a measurement."], "members": [{"member": "S_Se–v_Se in WSe₂", "note": "HSE06's gap is 2.08 eV.", "HSE06": 0.65, "screened hybrid": 0.66, "r²SCAN+rVV10": 0.66, "rev-vdW-DF2": 0.68}, {"member": "S_Se–v_Se in MoSe₂", "note": "HSE06's gap is 1.98 eV.", "HSE06": 0.44, "screened hybrid": 0.51, "r²SCAN+rVV10": 0.53, "rev-vdW-DF2": 0.6}, {"member": "S_Te–v_Te in MoTe₂", "note": "HSE06's gap is 1.57 eV.", "HSE06": 0.21, "screened hybrid": 0.34, "r²SCAN+rVV10": 0.36, "rev-vdW-DF2": 0.47}, {"member": "S_Se–v_Se in InSe", "note": "HSE06's gap is 2.27 eV.", "HSE06": 1.01, "screened hybrid": 0.95, "r²SCAN+rVV10": 0.96, "rev-vdW-DF2": 0.98}, {"member": "S_Se–v_Se in PtSe₂", "note": "HSE06's gap is 1.98 eV.", "HSE06": 0.51, "screened hybrid": 0.59, "r²SCAN+rVV10": 0.65, "rev-vdW-DF2": 0.72}], "agreement": {"margin": 0.1, "all methods": {"on_each_member's_sign": {"agree": 5, "disagree": 0}, "on_each_pair's_order": {"agree": 7, "disagree": 0, "too_close_to_tell": 3}}, "screened hybrid against HSE06": {"on_each_member's_sign": {"agree": 5, "disagree": 0}, "on_each_pair's_order": {"agree": 8, "disagree": 0, "too_close_to_tell": 2}, "mean_difference": 0.046, "mean_absolute_difference_as_percent_of_the_mean_size": 12.4, "mean_absolute_difference_in_changes_between_members_as_percent_of_their_mean_size": 24.9}, "r²SCAN+rVV10 against HSE06": {"on_each_member's_sign": {"agree": 5, "disagree": 0}, "on_each_pair's_order": {"agree": 8, "disagree": 0, "too_close_to_tell": 2}, "mean_difference": 0.068, "mean_absolute_difference_as_percent_of_the_mean_size": 15.6, "mean_absolute_difference_in_changes_between_members_as_percent_of_their_mean_size": 29.3}, "rev-vdW-DF2 against HSE06": {"on_each_member's_sign": {"agree": 5, "disagree": 0}, "on_each_pair's_order": {"agree": 7, "disagree": 0, "too_close_to_tell": 3}, "mean_difference": 0.126, "mean_absolute_difference_as_percent_of_the_mean_size": 24.5, "mean_absolute_difference_in_changes_between_members_as_percent_of_their_mean_size": 42.0}}}]}